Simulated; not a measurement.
{"formula": "Cu6Hg3As4S12", "space_group": "R3", "property": "point defect", "of": {"defect": "Co on As's site", "site": ["As", "9b", 0.1698, 0.1164, 0.9906]}, "method": {"name": "r²SCAN supercell at one k-point, searched from several starting structures in PBEsol, corrected for its size, and set against HSE06's band edges", "program": "VASP 6.6.1, with our DFT code for the band edges and the permittivity, and pydefect 0.10.1 for the correction", "known_error": "Twenty-nine levels of Ti to Cu, nearly all in tetrahedral semiconductors, were 0.2 eV from measured ones on average, but both in gaps of over 3.5 eV were 0.8 too high; formation energies were 0.5 eV off for Schottky and Frenkel pairs, nearly all in halides, and a like calculation of neutral oxygen vacancies was 0.8 eV off."}, "notes": ["Where Co has a partly filled d or f shell, its levels are less sure, since r²SCAN misplaces such a shell.", "An electron that might trap itself beside it wasn't sought. Only the nearest neighbours are listed, so longer bonds may be left out.", "The remaining notes are on the crystal's structure and ground state.", "r²SCAN puts Cu's and Ag's filled d levels too high, so such a compound's gap is typically 0.6 to 1.1 eV too narrow, and can close."], "caution": "Some of these results are doubtful; see the notes after them.", "structure": {"cell": {"a": 13.78, "c": 9.332}, "sites": [["Cu", "9b", 0.0347, 0.5964, 0], ["Cu", "9b", 0.0515, 0.1551, 0.6728], ["Hg", "9b", 0.109, 0.3638, 0.9971], ["As", "3a", 0, 0, 0.3093], ["As", "9b", 0.1698, 0.1164, 0.9906], ["S", "9b", 0.0386, 0.6099, 0.754], ["S", "9b", 0.0588, 0.1665, 0.4266], ["S", "9b", 0.11, 0.3448, 0.7197], ["S", "9b", 0.1933, 0.1295, 0.7486]], "relaxed_in": "r²SCAN", "starting_structure": "a measured one from the Crystallography Open Database"}, "values": {"host_band_gap_eV": 1.25, "stable_charges": [0, -1], "transition_levels": [{"charges": "0/-1", "above_valence_band_eV": 0.54, "below_conduction_band_eV": 0.71}], "formation_energy_with_fermi_level_at_valence_band_top_eV": {"0": 1.47, "-1": 2.01, "-2": 3.3, "-3": 4.81, "-4": 6.32}, "formation_energy_with_fermi_level_in_mid_gap_eV": 1.38, "growth_for_these_energies": {"favours_the_defect": "most", "chemical_potentials_from_elements_at_0_K_eV": {"Co": -1.14, "As": 0.0}, "in_equilibrium_with": ["the phases into which the crystal would decompose, in its place", "elemental As", "solid CoAs₃ from the Materials Project"]}, "unpaired_electrons": {"0": 4, "-1": 3}, "capture_of_a_carrier": {"charge_before": 0, "captures": "electron", "zero_phonon_line_eV": 0.71, "relaxation_energy_eV": 0.13, "mean_phonon_energy_meV": null, "huang_rhys_factor": null, "classical_barrier_to_nonradiative_capture_eV": null, "emission_peak_if_radiative_eV": 0.58, "emission_width_at_300_K_eV": 0.2}}, "ground_state": {"method": "r²SCAN", "program": "our DFT code", "energy_above_hull_meV_per_atom": 29, "magnetic_order": "none"}, "notes_on_the_results": {"notes": ["Charges from +2 to −4 were calculated, in a supercell of 50 atoms whose images lie 10.1 Å apart. There, at one mean-value k-point, away from Γ, VASP relaxed 41 defect structures with PBEsol, and then, with r²SCAN, the best at each charge that the defect held. A relaxation stops, often at its first step in the second functional, once it is predicted to gain under 4 meV more in the first or 8 meV in the second, and that gain is counted. One that runs out of steps may have up to 50 meV left. The size correction (after Kumagai and Oba) uses a static permittivity of 15.3 to 15.5 by axis, from our DFT code's perturbation theory with r²SCAN. That functional gives this crystal a direct gap of only 0.53 eV, so the permittivity is a rough one, from a coarse k-mesh that avoids the points of high symmetry. Of two sites it is on the one that is lowest at a charge of 0, by 0.20 eV in PBEsol. Its other charges were started only there, and on another site its levels may differ.", "Aligned by the mean electrostatic potential, HSE06's valence-band top lies 0.53 eV below r²SCAN's, and its conduction-band bottom 0.17 eV above r²SCAN's, whose gap is 0.54 eV with the supercell's settings. These values leave out spin–orbit coupling, which hardly changes the ground state's gap. Unless it is said below, a deep level stays put while those edges move, so its depth changes by that edge's shift.", "At a charge of 0, with four unpaired electrons and 65% of the atoms' spin on one Co, it has 3 S at 2.16 to 2.19 Å, where As had 3 S at 2.28 to 2.33 Å, and lies 1.2 Å off the site. At a charge of −1, with three unpaired electrons and 81% of the atoms' spin on one Co, it has 3 S at 2.18 to 2.23 Å, where As had 3 S at 2.28 to 2.33 Å, and lies 1.3 Å off the site.", "At a charge of −4 it or the atoms near it can rearrange, but the best such structure that was found misses being stable by 0.57 eV where it comes nearest: it has 3 S at 2.21 to 2.36 Å and 2 As at 2.36 Å, where As had 3 S at 2.28 to 2.33 Å, and lies 0.5 Å off the site, and 2 As atoms have moved 0.8 to 0.9 Å towards the defect's site.", "These energies put the crystal 29 meV per atom above its competing phases of other formulas, which is within the functional's error, so it is taken as level with them, which narrows the chemical potentials' range or fixes them.", "At a charge of 0 the defect can capture an electron from the conduction-band bottom, which frees 0.71 eV. The atoms then move, by 2.9 amu^½ Å in mass-weighted distance, and give 0.13 eV to phonons, so the emission peaks at 0.58 eV. Of that relaxation, 0.06 eV is the correction for the cell's size, mostly for the ions' polarisation beyond it. The motion and its forces are only those within the cell. They relax too little within the cell for the phonons' energy to be told from noise, but by a classical estimate the band is 0.20 eV wide at half its height at 300 K. As it came, that energy is 21 meV, for a Huang–Rhys factor of 6.5, which is only for information. The two states' parabolas cross 0.62 eV up, which is the classical barrier to capture without light. Any error in HSE06's gap passes into these energies. This isn't the light of a transition within Co's own d or f shells, which wasn't calculated. With so little relaxation the barrier can't be told from noise either. In our tests in GaN, this method's emission peaks were 0.15 to 0.9 eV too low."]}, "run_times": {"this_property": ["Our DFT code, HSE06 single point with band energies (25 atoms, 28 k-points, bands at 2 k-points): 4.8 min on 16 vCPUs (AMD EPYC).", "Our DFT code, r²SCAN single point with band energies (25 atoms, 54 k-points, bands at 4 k-points): 15 s on 16 vCPUs (AMD EPYC).", "Our DFT code, r²SCAN DFPT permittivity and Born charges with their ground state (25 atoms, 3×3×3 k-mesh): 11 min on 16 vCPUs (AMD EPYC).", "Our DFT code, r²SCAN DFPT Γ-point phonons with their ground state (25 atoms, 3×3×3 k-mesh): 2.9 min on 16 vCPUs (AMD EPYC).", "pydefect, finite-size charge corrections, 48 runs: 2 to 3 s each on 4 vCPUs (AMD EPYC), summing to 2.0 min.", "Its runs, timed or not, include those on the perfect crystal, and any on an element, but not those behind its hull of competing phases."]}}